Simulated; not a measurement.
{"formula": "MgSiP2", "space_group": "I-42d", "property": "Seebeck coefficient against doping and temperature", "of": {"carriers": "holes"}, "method": {"name": "Boltzmann equation at a constant relaxation time, on r²SCAN's bands with spin–orbit coupling", "program": "The DFT code and BoltzTraP2 26.3.1", "known_error": "In our only tests with gaps over 1 eV in r²SCAN, on three oxides and TiCoSb, whose gaps reach 2.2 eV, it fell short of all 14 measured coefficients, typically by a third."}, "notes": ["BoltzTraP2 interpolated the bands from 156 k-points that symmetry leaves distinct, and misses further points near the edges by about 1 meV.", "Each mass is that of one parabolic band with as many holes and the same conductivity or Seebeck coefficient.", "The values without an axis are for grains of all orientations side by side.", "While one sign of carrier conducts, the coefficient depends on how the relaxation time changes with energy, and not on its length. The second set of values has scattering in proportion to the density of states, which in doped crystals missed measurements by more, nearly always falling short, and sometimes had the wrong sign.", "Doping only moves the Fermi level in the static crystal's bands, which is crude at 10²¹ per cm³. Phonon drag and polarons are left out, and whether the crystal can be so doped or so heated isn't calculated.", "The remaining notes are on the crystal's structure and ground state.", "The gap in r²SCAN is typically 20 to 30% too narrow, by our tests."], "caution": "Some of these results are doubtful; see the notes after them.", "structure": {"cell": {"a": 5.721, "c": 10.195}, "sites": [["Mg", "4a", 0, 0, 0], ["Si", "4b", 0, 0, 0.5], ["P", "8d", 0.2927, 0.25, 0.125]], "relaxed_in": "r²SCAN", "starting_structure": "a calculated one from the Open Quantum Materials Database"}, "values": {"net_doping_per_cm3": [1e+18, 1e+19, 1e+20, 1e+21], "seebeck_coefficient_microvolt_per_K": {"300 K": [431, 251, 159, 103], "600 K": [662, 467, 294, 151], "900 K": [752, 555, 361, 183]}, "seebeck_coefficient_with_scattering_by_density_of_states_microvolt_per_K": {"300 K": [325, 141, 18, 4], "600 K": [477, 282, 109, 20], "900 K": [582, 385, 196, 55]}, "seebeck_coefficient_by_axis_microvolt_per_K": {"a": {"300 K": [450, 270, 170, 105], "600 K": [676, 481, 303, 153], "900 K": [758, 560, 366, 184]}, "c": {"300 K": [408, 227, 140, 98], "600 K": [636, 442, 276, 146], "900 K": [740, 543, 351, 179]}}, "conductivity_over_relaxation_time_1e18_per_ohm_m_s": {"300 K": [0.052, 0.49, 3.9, 30], "600 K": [0.033, 0.33, 3.1, 24], "900 K": [0.023, 0.23, 2.3, 19]}, "conductivity_over_relaxation_time_by_axis_1e18_per_ohm_m_s": {"a": {"300 K": [0.042, 0.41, 3.7, 31], "600 K": [0.032, 0.32, 3.0, 25], "900 K": [0.024, 0.23, 2.3, 20]}, "c": {"300 K": [0.07, 0.64, 4.2, 28], "600 K": [0.036, 0.35, 3.1, 23], "900 K": [0.023, 0.23, 2.2, 18]}}, "undoped_seebeck_coefficient_microvolt_per_K": {"900 K": -466}, "undoped_seebeck_coefficient_with_scattering_by_density_of_states_microvolt_per_K": {"900 K": -868}, "undoped_seebeck_coefficient_by_axis_microvolt_per_K": {"a": {"900 K": -462}, "c": {"900 K": -473}}, "undoped_conductivity_over_relaxation_time_1e18_per_ohm_m_s": {"900 K": 0.00024}, "undoped_conductivity_over_relaxation_time_by_axis_1e18_per_ohm_m_s": {"a": {"900 K": 0.00025}, "c": {"900 K": 0.00024}}, "undoped_carriers_of_each_sign_per_cm3": {"900 K": 2600000000000000.0}, "fermi_level_below_the_valence_band_top_eV": {"300 K": [-0.06, 0.01, 0.1, 0.21], "600 K": [-0.22, -0.1, 0.03, 0.18], "900 K": [-0.43, -0.25, -0.07, 0.13]}, "conductivity_mass_in_electron_masses": {"300 K": [0.55, 0.58, 0.72, 0.94], "600 K": [0.85, 0.86, 0.92, 1.2], "900 K": [1.2, 1.2, 1.2, 1.5]}, "seebeck_mass_in_electron_masses": {"300 K": [0.61, 0.69, 1.4, 3.7], "600 K": [1.8, 1.9, 2.3, 3.1], "900 K": [2.5, 2.5, 2.6, 2.7]}, "highest_power_factor_over_relaxation_time_1e10_W_per_m_K2_s": {"300 K": 32, "600 K": 55, "900 K": 65}, "doping_at_that_power_factor_per_cm3": {"300 K": 9e+20, "600 K": 1e+21, "900 K": 1e+21}, "seebeck_coefficient_at_that_power_factor_microvolt_per_K": {"300 K": 106, "600 K": 153, "900 K": 183}, "gap_of_these_bands_eV": 1.62}, "ground_state": {"method": "r²SCAN", "program": "dft", "energy_above_hull_meV_per_atom": 0, "magnetic_order": "none"}, "notes_on_the_results": {"notes": ["The bands have a gap of 1.62 eV, against a gap of 1.62 eV without spin–orbit coupling.", "Within 0.3 eV of their top, the valence bands have maxima at Γ (one valley), at a point near k = (0.62, 0, 0.01) (4 valleys, 0.18 eV lower) and at Γ (one valley, 0.28 eV lower). Here k is in the reciprocal axes of the conventional cell. Valleys with a barrier of under 15 meV between them count as one.", "The undoped values hang on the gap, and the coefficient above all on the assumption that electrons and holes have the same relaxation time. At 900 K they hold only for a perfect crystal, since a real one's defects can outnumber so few carriers. At 900 K the coefficient can be tens of μV/K off, since the sums count no state over 18 kT from the Fermi level. At 300 and 600 K the gap is too wide for the sums to give them.", "The highest power factor is sought among the dopings of 10¹⁷ to 10²¹ per cm³ that give the coefficient the carriers' own sign, and leave the Fermi level within 0.5 eV of the gap. At 900 K it is still rising at one of those limits."]}, "run_times": {"this_property": ["r²SCAN+SOC single point with band energies, 3 runs (8 atoms, 75 k-points): from 10 s (bands at 30 k-points) to 23 s (bands at 93 k-points) on 16 vCPUs (AMD EPYC), summing to 51 s.", "BoltzTraP2, band interpolation and Boltzmann transport (8 atoms, 16 bands, 156 irreducible k-points): 7 s on 4 vCPUs (AMD EPYC).", "BoltzTraP2, band interpolation and search for valleys (8 atoms, 16 bands, 156 irreducible k-points): 3 s on 4 vCPUs (AMD EPYC).", "Together these used 14 vCPU-minutes."]}}